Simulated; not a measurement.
{"formula": "Rb2CdU2Se6", "space_group": "C2/m", "property": "relaxed structure and formation energy", "method": {"name": "r²SCAN+rVV10", "program": "dft", "known_error": "On compounds of Pa to Cm in our tests, with or without rVV10, it missed over 50 measured formation enthalpies by 0.07 to 0.08 eV per atom and 147 volumes by 2.2% on average. Its competing phases and elements may have used any of our builds. Put on one zero, their energies agreed within 0.13 meV per atom in nine of ten, but about one magnetic run in fifty ended in another state."}, "notes": ["A learned potential took the relaxation's first steps, and DFT finished it. No distortion of lower symmetry was looked for, except any that an order of spins or orbitals brings, so the crystal may be unstable against one.", "The values with spin–orbit coupling rest on a further run, with no atom moved and the spins started along c. All the others leave it out. With Pa to Cm we haven't tested the coupling's effect on the formation energy against measurement, and it can differ much between functionals and between programs.", "The hull is built from a list of measured and predicted phases of these elements, in the same method. Most of those were relaxed by a learned potential and then loosely by DFT, which in a few left the potential's cell as it was.", "In our tests the cohesive energies of Th to Cm missed by up to 1 eV per atom.", "A label such as Se1 counts that element's sites, in the structure's order.", "The formation energy is relative to bcc Rb, hcp Cd, α-U and trigonal Se.", "Our list of phases has no other structure of this formula, so none was compared.", "A partly filled 5f shell has several states in r²SCAN, and a calculation can end in one that is up to 0.1 eV per atom above the lowest, with another gap and another ranking of the magnetic orders.", "The moments on uranium are the spins alone, without the orbital moment, which opposes the spin and is usually as large or larger. The real moments on uranium, and their order, may be quite different, or they may vanish.", "Uranium has no stable isotope, so this crystal is radioactive.", "Its two gaps alone don't show whether spin–orbit coupling has inverted the bands.", "r²SCAN+rVV10 can give a metal moments that are too large, or that the real one lacks, and can choose the wrong order."], "caution": "Some of these results are doubtful; see the notes after them.", "structure": {"cell": {"a": 7.123, "b": 12.393, "c": 8.413, "beta": 105.8}, "sites": [["Rb", "4g", 0, 0.1621, 0], ["Cd", "2c", 0, 0, 0.5], ["U", "4h", 0, 0.3336, 0.5], ["Se", "4i", 0.276, 0, 0.3058], ["Se", "8j", 0.2339, 0.1708, 0.6958]], "relaxed_in": "r²SCAN+rVV10", "before_relaxation": {"source": "a calculated one from the Alexandria database", "space_group": "C2/m", "cell": {"a": 7.147, "b": 12.564, "c": 8.552, "beta": 105.49}, "sites": [["Rb", "4g", 0, 0.162, 0], ["Cd", "2c", 0, 0, 0.5], ["U", "4h", 0, 0.3341, 0.5], ["Se", "4i", 0.2764, 0, 0.3096], ["Se", "8j", 0.2332, 0.1731, 0.6926]]}}, "values": {"formation_energy_eV_per_atom": -1.392, "energy_above_hull_meV_per_atom": 26, "cohesive_energy_eV_per_atom": 4.23, "band_gap_eV": 0.0, "states_at_fermi_level_per_eV_per_atom": 0.24, "unenhanced_sommerfeld_coefficient_mJ_per_K2_per_mol_of_atoms": 0.56, "density_g_per_cm3": 5.73, "volume_Å3_per_atom": 32.49, "magnetic_order": "ferromagnetic", "kind_of_order_is_decided_in_this_method": false, "net_moment_μB_per_formula_unit": 4.0, "formation_energy_with_spin_orbit_eV_per_atom": -1.397, "band_gap_with_spin_orbit_eV": 0.1, "dimensions_of_bonding": 3, "is_polar": false, "nearest_neighbours_Å": {"U–Se": 2.83, "Cd–Se": 2.88, "Rb–Se": 3.41}, "neighbours": {"Rb": "6 Se (2 at 3.41 and 4 at 3.43 Å)", "Cd": "6 Se (2 at 2.88 and 4 at 2.91 Å) [CdSe₆ octahedron, angles 87 to 93°]", "U": "6 Se (2 at 2.83 and 4 at 2.84 Å) [USe₆ octahedron]", "Se1": "2 U at 2.84 Å, 1 Cd at 2.88 Å and 2 Rb at 3.43 Å", "Se2": "2 U at 2.83 and 2.84 Å, 1 Cd at 2.91 Å and 2 Rb at 3.41 and 3.43 Å"}, "lowest_mixture_of_other_formulas": [{"formula": "Rb2U2Se5", "space_group": "Cmce", "share_of_atoms": 0.818, "formation_energy_eV_per_atom": -1.573, "structure_is_from": "Alexandria"}, {"formula": "CdSe", "space_group": "P6_3mc", "share_of_atoms": 0.182, "formation_energy_eV_per_atom": -0.726, "structure_is_from": "the Materials Project"}], "energy_above_that_mixture_meV_per_atom": 26}, "notes_on_the_results": {"notes": ["The states at the Fermi level are averaged over about 0.1 eV. Its bands overlap so little that this average may be what gives it most of them, so they and the Sommerfeld coefficient are only rough.", "Through its 6 Se, Cd shares edges with 6 U. Through its 6 Se, U shares edges with 3 Cd and 3 U. That count leaves out Rb.", "The magnetic order is undecided, since the lowest states are too close to rank with confidence.", "Any gap is under 0.05 eV, as the valence and conduction bands touch or nearly do. They are at most 0.02 eV apart. r²SCAN puts the filled 5f levels of uranium too high and the empty ones too low, which can close a gap, and then makes its magnetic order unreliable."]}, "run_times": {"relaxation_and_ground_state": ["The learned potential PET-OMat, first guess at the structure, which DFT may not use (11 atoms): 10 s on 4 vCPUs (AMD EPYC).", "r²SCAN+rVV10 single point (11 atoms, 30 k-points, spin-polarised): 1.8 min on 4 vCPUs (Intel Xeon).", "r²SCAN+rVV10 single point, 8 runs (spin-polarised): from 25 s (11 atoms, 160 k-points, light settings) to 87 s (22 atoms, 120 k-points) on 16 vCPUs, summing to 7.0 min.", "r²SCAN+rVV10 relaxation (11 atoms, 48 k-points, spin-polarised, 7 steps): 4.7 min on 16 vCPUs (Intel Xeon).", "r²SCAN+rVV10 single point, 14 runs: from 9 s (11 atoms, 100 k-points, spin-polarised, light settings) to 1.9 min (44 atoms, 40 k-points, spin-polarised, light settings) on 16 vCPUs, summing to 9.3 min.", "r²SCAN+rVV10 single point with band energies, 5 runs (11 atoms, 240 k-points, spin-polarised): from 25 s (bands at 58 k-points) to 2.0 min (bands at 199 k-points) on 16 vCPUs, summing to 5.4 min.", "r²SCAN+rVV10 single point with density of states (11 atoms, 48 k-points, 384-point k-mesh for the density of states, spin-polarised): 61 s on 16 vCPUs (Intel Xeon).", "r²SCAN+rVV10+SOC single point with density of states (11 atoms, 48 k-points, 384-point k-mesh for the density of states): 6.5 min on 16 vCPUs (Intel Xeon).", "r²SCAN+rVV10+SOC single point with band energies, 2 runs (11 atoms, 48 k-points): 45 s (with a search for the band edges over many further k-points) and 52 s (bands at 16 k-points) on 16 vCPUs (Intel Xeon).", "Together these used 9.6 vCPU-hours."]}}